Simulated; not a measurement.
{"formula": "K3TlBr4", "space_group": "I4/mmm", "property": "spin–orbit splittings at the band edges", "method": {"name": "r²SCAN with spin–orbit coupling", "program": "dft", "known_error": "In our tests on 11 semiconductors with no atom heavier than tellurium, r²SCAN's split-off energies were typically 5% under the measured ones (in Carrier and Wei, arXiv:cond-mat/0403409), while its gaps are usually too narrow, and its spin splittings have had only one test against measurement (Sakano et al., arXiv:1205.3005)."}, "notes": ["The bands, and so the gap, were made self-consistent with spin–orbit coupling, with no atom moved.", "The crystal has an inversion, which with time reversal keeps every level twofold, so no band's spins are split.", "The ground state's gap with the coupling is from another run, whose band edges were sought in another way.", "Coordinates of k are in the reciprocal axes of the conventional cell.", "The remaining notes are on the crystal's structure and ground state.", "Without spin–orbit coupling, the gap in r²SCAN+rVV10 of a halide of Tl or Pb is typically about 10% too narrow.", "With spin–orbit coupling a gap in r²SCAN+rVV10 is usually too narrow, so it needn't be nearer the real one than the gap without."], "values": {"r²SCAN_gap_without_the_coupling_eV": 3.62, "r²SCAN_gap_with_the_coupling_eV": 3.03, "valence_top_at": "zone-boundary point k = (0.5, 0.5, 0.5)", "conduction_bottom_at": "zone-boundary point k = (0.5, 0.5, 0.5)", "valence_spin_splitting_meV": 0, "valence_spin_splitting_coefficient_α_eV_Å": 0, "conduction_spin_splitting_meV": 0, "conduction_spin_splitting_coefficient_α_eV_Å": 0}, "structure": {"cell": {"a": 6.555, "c": 13.122}, "sites": [["K", "2a", 0, 0, 0], ["K", "4d", 0, 0.5, 0.25], ["Tl", "2b", 0, 0, 0.5], ["Br", "4c", 0, 0.5, 0], ["Br", "4e", 0, 0, 0.2472]], "relaxed_in": "r²SCAN+rVV10", "starting_structure": "a calculated one from the Alexandria database"}, "ground_state": {"method": "r²SCAN+rVV10", "program": "dft", "energy_above_hull_meV_per_atom": 7, "magnetic_order": "none"}, "notes_on_the_results": {"notes": ["Without the coupling, the conduction edge at the zone-boundary point k = (0.5, 0.5, 0) has three levels within 644 meV. With it, the second pair of levels there lies 959 meV higher than the first, and the third 1.32 eV higher. The closest fit to one threefold level has a split-off energy of 1.05 eV. That doesn't count as a value, since levels so far apart may be unrelated, and fit by chance.", "Without the coupling, the valence edge isn't a threefold level that lies clear of the other bands, so it gets no split-off energy."]}, "run_times": {"this_property": ["r²SCAN single point, 2 runs (8 atoms): 5 s (32 k-points) and 6 s (147 k-points) on 4 vCPUs (AMD EPYC).", "r²SCAN single point with band energies, 2 runs (8 atoms, 32 k-points): 5 s (bands at 18 k-points) and 7 s (bands at 41 k-points) on 4 vCPUs (AMD EPYC).", "r²SCAN+SOC single point with band energies (8 atoms, 32 k-points, with a search for the band edges over many further k-points): 23 s on 16 vCPUs (Intel Xeon).", "Together these used 7.7 vCPU-minutes."]}}